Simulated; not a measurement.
{"formula": "Co2As", "space_group": "Amm2", "property": "orbital make-up of the electronic states", "method": {"name": "r²SCAN, with Löwdin's projections of the states", "program": "our DFT code", "known_error": "In our tests on 61 crystals, our DFT code and VASP agreed within 0.05 eV on a centre and 1 point on a share nine times in ten, but another choice of orbitals often changes a share by 10 to 60% of itself, and typically moves a centre by 0.1 eV, or by 0.3 for an early metal's d and 0.7 for a metal's p."}, "notes": ["Our DFT code projects the states on free atoms' orbitals, made orthogonal by Löwdin's method, and our own script averages over energy, so counts and shares are approximate.", "A shell's centre is the mean energy of the middle 80% of its filled states, over all its element's atoms, and its marks are the means around their 10% and 90% points. Its count includes its share of the bonds, so a formally empty shell has one too.", "Energies are from the Fermi level, and states are counted down to −12 eV, or −17 for As 4s and As 4p. A shell may have gaps between its marks, so its centre is a mean and needn't be a level. Weight in a distant band can pull a mark far out, and the centre too.", "Densities of states are of both spins, and are converged to about 5%, except beside narrow peaks and in dips. Those at the Fermi level are averaged over about 0.1 eV, so beside a steep edge they take in its tail.", "The rest of the states lies in shells that aren't named, such as most elements' outer s, or in no orbital, as between the atoms. Most metals' empty p shells aren't projected on, so their neighbours' counts and shares take in part of that weight.", "The remaining notes are on the crystal's structure and ground state.", "r²SCAN puts the magnetic metals Cr, Fe and Co too low in energy beside many of their compounds, so one that has been made can seem unstable, most of all where that element is among its competing phases.", "r²SCAN can give a metal moments that are too large, or that the real one lacks, and can choose the wrong order."], "caution": "The crystal's structure or ground state is in some doubt; see the notes after the results.", "structure": {"cell": {"a": 3.572, "b": 10.393, "c": 5.873}, "sites": [["Co", "2a", 0, 0, 0], ["Co", "2b", 0.5, 0, 0.3224], ["Co", "4d", 0, 0.1912, 0.3651], ["Co", "4e", 0.5, 0.1257, 0.7054], ["As", "2a", 0, 0, 0.5848], ["As", "4e", 0.5, 0.17, 0.0767]], "relaxed_in": "r²SCAN", "starting_structure": "a calculated one from the Materials Project"}, "values": {"filled_shells": {"Co 3d": {"electrons_per_atom": 7.9, "centre_eV": -2.11, "lower_mark_eV": -4.5, "upper_mark_eV": -0.7}, "As 4s": {"electrons_per_atom": 1.6, "centre_eV": -12.81, "lower_mark_eV": -13.9, "upper_mark_eV": -8.7}, "As 4p": {"electrons_per_atom": 3.8, "centre_eV": -5.32, "lower_mark_eV": -7.4, "upper_mark_eV": -2.3}}, "states_at_the_fermi_level_per_eV_per_atom": 0.6, "mean_states_per_eV_per_atom_in_ranges_from_the_fermi_level": {"−1.5 to 0 eV": 1.31, "−0.3 to 0 eV": 0.48, "0 to 0.3 eV": 0.57, "0 to 1.5 eV": 0.6}, "shares_at_the_fermi_level_percent": {"Co 3d": 87, "As 4p": 8, "As 4s": 1, "the rest": 4}, "states_at_the_fermi_level_per_eV_per_atom_of_its_element": {"Co 3d": 0.79, "As 4s": 0.027, "As 4p": 0.14}}, "ground_state": {"method": "r²SCAN", "program": "our DFT code", "energy_above_hull_meV_per_atom": 136, "magnetic_order": "antiferromagnetic"}, "notes_on_the_results": {"notes": ["Within 1.5 eV of the Fermi level the density of states, per eV and atom and averaged over about 0.1 eV, is highest (2.04) at the lower end of that range. Within 1.5 eV of the Fermi level it is lowest (0.43) at −0.15 eV.", "The remaining notes are on the crystal's structure and ground state.", "The crystal's relaxation began in space group P-62m with 9 atoms in the primitive cell, and didn't keep that symmetry.", "Another structure of this formula, one built by analogy with a form of Co₂P, in space group Pnma, lies 8 meV per atom below the crystal.", "A non-collinear magnetic order, of which none was calculated, is likely to be lower."]}, "run_times": {"this_property": ["Our DFT code, r²SCAN single point with density of states (18 atoms, 240 k-points, 1,386-point k-mesh for the density of states, spin-polarised): 6.9 min on 16 vCPUs (AMD EPYC)."]}}